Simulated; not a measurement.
{"formula": "MgFeRhPt", "space_group": "F-43m", "property": "magnetocrystalline anisotropy and orbital moments", "method": {"name": "r²SCAN with spin–orbit coupling, by second variation with a local stand-in for r²SCAN's exchange–correlation kernel in the spins' response", "program": "dft", "known_error": "We haven't tested its orbital moments against measurements."}, "notes": ["Orbital moments are means over a site's atoms, within atomic spheres, in second variation, and positive where parallel to the atom's spin.", "The finest k-mesh has 729 points, with 45 empty bands and a smearing of 0.1 eV.", "The remaining notes are on the crystal's structure and ground state.", "r²SCAN puts the magnetic metals Cr, Fe and Co too low in energy beside many of their compounds, so one that has been made can seem unstable, most of all where that element is among its competing phases.", "The magnetic orders were compared without spin–orbit coupling, which is strong on Rh, and can change which is lowest.", "r²SCAN can give a metal moments that are too large, or that the real one lacks, and can choose the wrong order."], "caution": "The crystal's structure or ground state is in some doubt; see the notes after the results.", "structure": {"cell": {"a": 6.114}, "sites": [["Mg", "4a", 0, 0, 0], ["Fe", "4b", 0.5, 0.5, 0.5], ["Rh", "4c", 0.25, 0.25, 0.25], ["Pt", "4d", 0.75, 0.75, 0.75]], "relaxed_in": "r²SCAN", "starting_structure": "a calculated one from the Alexandria database"}, "values": {"anisotropy_constant_MJ_per_m3": null, "spin_magnetisation_T": 0.89, "orbital_moments_μB": {"spins along a": {"Fe": 0.04, "Rh": 0.025, "Pt": 0.08}}}, "ground_state": {"method": "r²SCAN", "program": "dft", "energy_above_hull_meV_per_atom": 80, "magnetic_order": "ferromagnetic"}, "notes_on_the_results": {"notes": ["Spin–orbit coupling is added to the collinear state by second variation. In r²SCAN the spin moments within atomic spheres are Fe 3.50, Rh 0.68, Pt 0.32 μB.", "The crystal and its order are cubic, so to second order in the coupling no direction is favoured. The fourth-order constant that is left isn't calculated. In a metal it is usually some hundredths of a MJ/m³, but can be much more where an atom has a large orbital moment.", "The remaining notes are on the crystal's structure and ground state.", "Spin–orbit coupling takes the ground state's density of states at the Fermi level from 0.83 to 0.66 per eV per atom. So large a change may come from a sharp peak, and is then unreliable."]}, "run_times": {"this_property": ["r²SCAN single point with force-theorem magnetic anisotropy (4 atoms, 9×9×9 k-mesh, spin-polarised): 27 s on 4 vCPUs (AMD EPYC)."]}}